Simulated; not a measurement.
{"formula": "Ni3V2O8", "space_group": "Cmce", "property": "lattice thermal conductivity", "of": {"temperature_K": 600}, "method": {"name": "the phonons' Boltzmann equation with three-phonon, four-phonon and isotope scattering but none by spins, and wave-like tunnelling between branches, on forces from r²SCAN+U", "program": "The DFT code, phono3py 4.13 and FourPhonon 1.3, with our own scripts for the force constants", "known_error": "In our test of r²SCAN near 300 K on 44 crystals that are bonded in three dimensions, it lay typically 13% above single crystals' measured values and 50% above polycrystals', and one in ten was off by a factor of 2. None of those was a metal or a magnet, or held hydrogen."}, "notes": ["The conductivity is a mean over directions, for the perfect lattice as it is at 0 K, whether or not that survives to this temperature.", "The force constants were fitted to the forces in 54 randomly displaced supercells, with Born charges found by perturbation theory with PBEsol+U, on the crystal as relaxed in that.", "The strongest bonds set the cubic forces' share, which says little of a loosely held atom.", "The carriers' medians are weighted by the heat that each mode carries, and that of the free path needn't be the product of the other two. These medians follow whichever modes still carry the heat, so more scattering can raise them.", "Branches are counted from the lowest at each wavevector.", "The phonons' mesh has 210 wavevectors, and a listed mode's share of the heat is that of all its equivalent wavevectors together. The modes nearest Γ also stand for the longer waves that the mesh misses, so their shares, and those of the lowest frequencies, depend on the mesh.", "Tunnelling between branches is in the conductivity, and is left out of the shares of the heat and of the medians. Tunnelling isn't calculated again for any figure in grains, with one isotope or without four-phonon scattering.", "The grains' walls are taken to scatter every phonon.", "The heat capacity and the diffusivity too are the vibrations' alone.", "Wavevectors q are in the reciprocal axes of the conventional cell.", "The remaining notes are on the crystal's structure and ground state.", "In our tests on oxides of divalent Mn or Ni, the gap in r²SCAN with a U was mostly too narrow, by up to 1.8 eV.", "r²SCAN+U can choose the wrong magnetic order, or give one to a crystal that really has none."], "caution": "The crystal's structure or ground state is in some doubt; see the notes after the results.", "values": {"conductivity_W_per_m_K": 5.8, "conductivity_by_axis_W_per_m_K": {"a": 6.1, "b": 5.0, "c": 6.4}, "isotopically_pure_conductivity_W_per_m_K": 5.9, "conductivity_in_100_nm_grains_W_per_m_K": 4.2, "lattice_thermal_diffusivity_mm2_per_s": 1.6, "isochoric_heat_capacity_MJ_per_m3_K": 3.54, "heat_carriers": {"median_free_path_nm": 31, "median_speed_km_per_s": 3.6, "median_lifetime_ps": 8.8, "percent_of_heat_capacity_that_carries_half_the_heat": 0.59}, "frequency_below_which_heat_is_carried_cm-1": {"50%": 76, "90%": 157}, "percent_of_heat_by_frequency_cm-1": {"0 to 50": 27, "50 to 75": 23, "75 to 100": 22, "100 to 125": 13, "125 to 150": 6, "150 to 175": 3, "175 to 200": 2, "200 to 225": 1, "over 225": 5}, "percent_of_heat_by_branch": {"1": 28, "2": 27, "3": 23, "4": 5, "5": 5, "6": 1, "7 to 78": 11}, "modes_that_carry_the_most_heat": [{"branch": 1, "at": "q = (0, 0, 1/5)", "equivalent_wavevectors": 2, "frequency_cm-1": 29, "speed_km_per_s": 3.6, "lifetime_ps": 70, "percent_of_heat": 4.1}, {"branch": 2, "at": "q = (0, 0, 1/5)", "equivalent_wavevectors": 2, "frequency_cm-1": 32, "speed_km_per_s": 3.9, "lifetime_ps": 54, "percent_of_heat": 3.7}, {"branch": 1, "at": "q = (0, 1/3, 0)", "equivalent_wavevectors": 2, "frequency_cm-1": 34, "speed_km_per_s": 3.5, "lifetime_ps": 48, "percent_of_heat": 3.5}, {"branch": 3, "at": "q = (1/7, 0, 1/5)", "equivalent_wavevectors": 4, "frequency_cm-1": 79, "speed_km_per_s": 6.5, "lifetime_ps": 9.4, "percent_of_heat": 3.3}, {"branch": 3, "at": "q = (0, 1/3, 1/5)", "equivalent_wavevectors": 4, "frequency_cm-1": 85, "speed_km_per_s": 6.2, "lifetime_ps": 9.2, "percent_of_heat": 3.2}, {"branch": 2, "at": "q = (1/7, 0, 0)", "equivalent_wavevectors": 2, "frequency_cm-1": 32, "speed_km_per_s": 3.9, "lifetime_ps": 45, "percent_of_heat": 3.1}, {"branch": 3, "at": "q = (0, 1/3, 0)", "equivalent_wavevectors": 2, "frequency_cm-1": 69, "speed_km_per_s": 6.6, "lifetime_ps": 11, "percent_of_heat": 2.9}, {"branch": 2, "at": "q = (1/7, 1/3, 1/5)", "equivalent_wavevectors": 8, "frequency_cm-1": 58, "speed_km_per_s": 3.7, "lifetime_ps": 13, "percent_of_heat": 2.8}], "heat_capacity_weighted_anharmonic_linewidth_percent_of_frequency": 3.3, "cubic_forces_at_classical_thermal_displacements_percent_of_harmonic": 21, "four_phonon_percent_of_heat_carrying_phonons_scattering": 7, "tunnelling_percent_of_conductivity": 11}, "structure": {"cell": {"a": 5.92, "b": 11.402, "c": 8.237}, "sites": [["Ni", "4a", 0, 0, 0], ["Ni", "8e", 0.25, 0.1304, 0.25], ["V", "8f", 0, 0.124, 0.6188], ["O", "8f", 0, -0.0004, 0.2459], ["O", "8f", 0, 0.2489, 0.2298], ["O", "16g", 0.2338, 0.1187, 0.4992]], "relaxed_in": "r²SCAN+U (U = 2.4 eV on Ni and 1 eV on V)", "starting_structure": "a measured one from the Crystallography Open Database"}, "ground_state": {"method": "r²SCAN+U", "program": "dft", "energy_above_hull_meV_per_atom": 0, "magnetic_order": "ferrimagnetic", "kind_of_order_is_decided_in_this_method": false}, "notes_on_the_results": {"notes": ["The forces are those of the ferrimagnetic state that was calculated, at 0 K. Its spins then have less symmetry than the crystal, so the fit averages the force constants over their domains, and misses the harmonic forces by 0.4%. Heat that the spins carry is left out, and so is their scattering of phonons. That scattering would lower the lattice's part, above all where the spins are disordered. In our test at 300 K, MnF₂, MnO and MnTe, and NiO and Fe₂O₃ with a U, came out at 0.7 to 1.4 times their measured conductivities, but Cr₂O₃ at 3.4 times.", "The conductivity would be 7% higher without four-phonon scattering, and unchanged in the relaxation-time approximation.", "Our own correction for the longest sound waves, which phono3py's mesh samples poorly, gives 17% of the conductivity.", "A separate calculation of its harmonic spectrum, by frozen waves, found no imaginary mode at its own wavevectors.", "The remaining notes are on the crystal's structure and ground state.", "The magnetic order is undecided, since the lowest states are too close to rank with confidence.", "The gap depends on the order: in r²SCAN+U and on the same k-points, another state, with opposed spins and no net moment, has a gap that is 0.07 eV wider."]}, "run_times": {"this_property": ["Drawing of randomly displaced supercells: 2 s on 4 vCPUs (AMD EPYC).", "r²SCAN+U single point, 58 runs (spin-polarised): from 76 s (78 atoms, 4 k-points) to 12 min (130 atoms, 2×2×2 k-mesh) on 16 vCPUs (AMD EPYC), summing to 3.4 h.", "PBEsol+U single point (26 atoms, 45 k-points, spin-polarised): 34 s on 4 vCPUs (AMD EPYC).", "PBEsol+U single point (26 atoms, 160 k-points, spin-polarised): 61 s on 16 vCPUs (Intel Xeon).", "PBEsol+U relaxation (26 atoms, 45 k-points, spin-polarised, 6 steps): 78 s on 16 vCPUs (Intel Xeon).", "PBEsol+U single point with band energies, 3 runs (26 atoms, 160 k-points, spin-polarised): from 72 s (bands at 64 k-points) to 1.7 min (bands at 25 k-points) on 16 vCPUs (Intel Xeon), summing to 4.2 min.", "PBEsol+U DFPT permittivity and Born charges with their ground state (26 atoms, 60 k-points, 144-point k-mesh for the field's response in a reduced basis, spin-polarised): 7.4 min on 16 vCPUs (AMD EPYC).", "phono3py and FourPhonon, phonon Boltzmann transport with three-phonon scattering and randomly sampled four-phonon processes, after a fit of force constants to given forces (26 atoms, 210 three-phonon q-points): 5.7 min on 16 vCPUs (AMD EPYC).", "Together these used 59 vCPU-hours."]}}